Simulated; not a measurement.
{"material": "A free film of polar orthorhombic (Pca2₁) HfO2 with (011) faces, 8 layers of cations thick, at its crystal's own lattice, with 1 × (O replaced by NH) on each face of the cell", "series": ["A free film of polar orthorhombic (Pca2₁) HfO2 with (011) faces, 8 layers of cations thick, at its crystal's own lattice, with both faces ended alike. What changes is the ending.", "A free film of HfO2 with faces that come from the fluorite cube's {110}, 8 layers of cations thick, at its crystal's own lattice, with 1 × (O replaced by NH) on each face of the cell. What changes is the phase and its face.", "A free film of a compound in the phase polar orthorhombic (Pca2₁) with (011) faces, 8 layers of cations thick, at its crystal's own lattice, with 1 × (O replaced by NH) on each face of the cell. What changes is the compound.", "A free film of polar orthorhombic (Pca2₁) HfO2 with (011) faces, 8 layers of cations thick, at its crystal's own lattice, with n × (O replaced by NH) on each face of the cell. What changes is the number n."], "method": "Plane-wave PAW DFT in VASP 6.6.1, with static nuclei and a 600 eV cutoff, on a neutral periodic film of Hf16O30N2H2 with 14 Å of vacuum and a dipole correction. It was cut from the crystal's r²SCAN+rVV10 structure (indexed on a cell of 5.225, 5.015 and 5.038 Å at 90.0°, 90.0° and 90.0°), with a face of 5.225 × 7.108 Å at 90.0°. Energies are on a 2×1 k-mesh that is shifted off Γ. Levels are on a 2×2 one with Γ, which can miss a band's edge, and so are HSE06's energies, as differences from r²SCAN+rVV10's. One-shot HSE06 is HSE06's energy and levels on r²SCAN+rVV10's orbitals, without self-consistency. There is no vibrational energy, substrate or electrode. The learned potential PET-MAD, with an electrostatic term of ours, relaxed 948 arrangements of a face on 1 cut of the crystal, with the inside held, and then 67 whole films. It also relaxed 1 start made from the forms that like films take at another thickness or strain, in a smaller cell or in a like compound. With steps from PET-MAD, r²SCAN+rVV10 relaxed 5 structures, and this is the lowest that keeps the phase. The others ended +0.14, +0.22, +1.11 and -1.41 eV from it. No larger cell was searched, and no other phase unless this film or a like one fell into it. Every atom was free, with no symmetry. The other functionals' values are single points on that structure and on its crystal's. By our own marks, a film keeps its phase if at most a twentieth of its middle layers' bonds break, as few are new, and as vectors they lie within 0.35 Å of the crystal's on average. A bond that moves by over 1.2 Å counts as broken.", "known_errors": ["We have no measured energy for this sort of ending.", "The crystals' ionisation energies in HSE06, one-shot or self-consistent, against 9 from photoemission on oxides and GaN: 7% off on average (our mark is 10%), and 3 are too large in size; the changes between them are 71% off (mark 50%), and 24 of 27 go the right way. This missed our marks.", "A search with twice the effort, from another seed, found a lower form, by over 0.02 J/m², in 3 of 34 films with an ending or moved ions that keep their phase. The largest gain was 0.09 J/m², or 8% of their mean surface energy.", "The records give the forms so found, but a film with no such start may have missed as much.", "With hydrogen on the faces, the levels depend on which of several nearly tied arrangements is lowest. In 33 of our first 94 watered films with several forms, those within 0.1 eV of each other differed by over 0.5 eV in the vacuum's step, and by up to 1.9 eV, or 30% of an ionisation energy.", "In PBEsol, Quantum ESPRESSO's energies for each area differ from VASP's by 1.1% on average, in 82 of our bare films.", "On average over the 348 of our bare HfO2 films that had both, one-shot HSE06 differs from self-consistent HSE06 by 0.3% in the energy for each area, +0.05 eV (+0.6%) in the ionisation energy and +0.13 eV (+2.5%) in the gap.", "Another code, our DFT code, with its own PAW files, puts the polar, antipolar and tetragonal crystals' r²SCAN+rVV10 energies over the monoclinic's within 2.1 meV per cation of VASP's, and within 3.5%."], "doubts": ["Some of these results are doubtful; see the notes after them."], "thickness_at_the_crystal's_density_nm": 1.42, "r²SCAN+rVV10_phase": "Of the 81 bonds that its middle has as cut, it has broken 2, and it has made 3 new. As vectors they lie 0.34 Å from the crystal's. The coordination there is 6.5. So it keeps its phase. It is only metastable, as another film that was found lies 1.41 eV a cell (88 meV per cation) lower in r²SCAN+rVV10, at the same lattice. Of the 81 bonds that that one's middle has as cut, it has broken 9, and it has made 9 new. As vectors they lie 0.66 Å from the crystal's. The coordination there is 6.4. So it has left its phase, as it was cut. Of the compound's crystals that we calculated, each turned and strained to fit, the nearest to its middle is tetragonal (P4₂/nmc), with the atoms a root-mean-square 0.23 Å off, and the next is cubic P-43m (the rhombohedral R3m phase before any strain), at 0.30 Å. That is no close fit.", "energies": {"about": "The film's energy over that of its crystal and the gases, for the area of its two faces, so it's their mean. The cell takes up 2 NH3 and gives off 2 H2O, as free molecules at 0 K.", "excess_energy_J_per_m2": {"r²SCAN+rVV10": 2.609, "r²SCAN": 2.358, "PBEsol": 2.155, "LDA": 2.376, "one-shot HSE06": 2.152, "HSE06": 2.143, "spread_as_percent_of_the_main_value": 18}, "the_compound's_usual_phase": "monoclinic (P2₁/c)", "the_film's_energy_over_that_phase's_crystal_and_the_gases_meV_per_cation": {"r²SCAN+rVV10": 800.8, "r²SCAN": 744.8, "PBEsol": 684.4, "LDA": 736.9, "one-shot HSE06": 695.4, "HSE06": 693.5}, "its_own_crystal's_part_of_that_meV_per_cation": {"r²SCAN+rVV10": 44.8, "r²SCAN": 61.7, "PBEsol": 60.0, "LDA": 48.6, "one-shot HSE06": 71.9, "HSE06": 72.4}, "coverage": "2.69 × (O replaced by NH) per nm²", "energy_of_the_change_from_the_bare_film_eV": {"for": "each (O replaced by NH)", "r²SCAN+rVV10": 1.051, "r²SCAN": 1.088, "PBEsol": 0.931, "LDA": 0.918, "one-shot HSE06": 0.977, "HSE06": 0.974, "methods_agree_on_the_sign": "yes"}}, "r²SCAN+rVV10_stress": {"about": "The film's stress beyond its crystal's, as the mean of its two faces. It's positive where a face would shrink, and x is along the cell's first axis.", "excess_stress_N_per_m": {"xx": -2.18, "yy": 2.66, "xy": -2.36}}, "r²SCAN+rVV10_polarisation": {"the_crystal's_bound_charge_by_formal_charges": "0.91 e on each face of the cell (39 μC/cm²), positive on the bottom", "cations'_mean_shift_against_the_anions_along_x_y_and_the_normal_A": {"in_the_crystal": [0.0, 0.204, -0.203], "in_the_film's_middle": [0.017, 0.109, -0.039]}, "about_that_shift": "The film's is the crystal's, plus the mean change in each middle cation's offset from the centre of the 8 anions that are its nearest in the unstrained crystal.", "that_shift_in_the_middle_along_the_crystal's_as_percent_of_it": 36}, "levels_eV": {"the_top's_vacuum_over_the_bottom's": {"r²SCAN+rVV10": 1.29, "r²SCAN": 1.29, "PBEsol": 1.18, "LDA": 1.18, "HSE06": 1.37}, "about_the_edges": "Against the vacuum beside each face. The film's own edges are its last filled and first empty levels, wherever in the film they lie. The crystal's edges are those of the bulk, placed by the mean potential at the middle layers' cations, so they leave out surface states and confinement.", "the_film's_own_edges": {"r²SCAN+rVV10": {"top": {"ionisation_energy": 6.24, "electron_affinity": 2.95}, "bottom": {"ionisation_energy": 4.95, "electron_affinity": 1.66}, "gap": 3.29}, "one-shot HSE06": {"top": {"ionisation_energy": 6.9, "electron_affinity": 2.55}, "bottom": {"ionisation_energy": 5.62, "electron_affinity": 1.26}, "gap": 4.36}, "HSE06": {"top": {"ionisation_energy": 6.85, "electron_affinity": 2.69}, "bottom": {"ionisation_energy": 5.48, "electron_affinity": 1.32}, "gap": 4.16}}, "the_crystal's_edges": {"r²SCAN+rVV10": {"top": {"ionisation_energy": 6.84, "electron_affinity": 1.83}, "bottom": {"ionisation_energy": 5.55, "electron_affinity": 0.54}, "gap": 5.01}, "one-shot HSE06": {"top": {"ionisation_energy": 7.59, "electron_affinity": 1.32}, "bottom": {"ionisation_energy": 6.31, "electron_affinity": 0.04}, "gap": 6.27}, "HSE06": {"top": {"ionisation_energy": 7.56, "electron_affinity": 1.38}, "bottom": {"ionisation_energy": 6.19, "electron_affinity": 0.01}, "gap": 6.18}}, "change_in_the_crystal's_ionisation_energy_from_the_bare_film_as_the_faces'_mean": {"r²SCAN+rVV10": -0.15, "one-shot HSE06": -0.16, "HSE06": -0.18, "methods_agree_on_the_sign": "yes"}}, "r²SCAN+rVV10_structure": {"about": "Coordinations are Hoppe's effective ones, with their weighted bond lengths. An anion's charge is Bader's, with its hydrogens'. A face's anions are those down to 1.2 Å under its outer layer of cations.", "space_group_within_0.05_A": "P1", "its_cut_leaves_two_like_faces": false, "the_crystal": {"coordination": 6.8, "bond_A": 2.131, "bader_charge_e": 2.66, "anions": ["4 O on 3 cations at 2.10 Å, -1.32 e", "4 O on 4 cations at 2.17 Å, -1.34 e"]}, "layers_of_cations_from_the_top": {"coordination": [5.2, 6.5, 6.8, 6.6, 6.2, 6.4, 6.6, 5.3], "bond_A": [2.085, 2.138, 2.134, 2.112, 2.103, 2.114, 2.136, 2.081], "bader_charge_e": [2.57, 2.62, 2.64, 2.65, 2.65, 2.65, 2.64, 2.54]}, "spacings_between_them_A": [1.535, 1.925, 1.545, 2.002, 1.731, 1.992, 1.384], "their_changes_from_the_crystal's_percent": [-13.6, 8.3, -13.0, 12.7, -2.6, 12.1, -22.1], "each_face's_anions_and_any_foreign_ones_inside": {"top": ["1 O on 2 cations at 2.04 Å, -1.30 e", "3 O on 3 cations at 2.11 Å, -1.31 e", "1 OH on 2 cations at 2.20 Å, -0.71 e"], "bottom": ["1 NH on 3 cations at 2.28 Å, -1.24 e", "1 O on 2 cations at 2.00 Å, -1.29 e", "2 O on 3 cations at 2.11 Å, -1.30 e"], "inside": ["1 N on 4 cations at 2.12 Å, -1.67 e"]}, "cell_A": [[5.225, 0.0, 0.0], [0.0, 7.108, 0.0], [0.0, 0.0, 28.0]], "fractional_positions": {"H": "0.9649 0.9216 0.7499; 0.4007 0.7096 0.2501", "O": "0.3514 0.9827 0.7499; 0.2312 0.5020 0.7331; 0.8274 0.9022 0.7271; 0.6928 0.4639 0.7218; 0.0964 0.2213 0.6817; 0.5868 0.1447 0.6625; 0.6947 0.7227 0.6554; 0.8113 0.3996 0.6098; 0.2868 0.4697 0.6065; 0.2273 0.0251 0.5998; 0.7313 0.9706 0.5879; 0.1100 0.7391 0.5540; 0.6150 0.6346 0.5402; 0.2340 0.2574 0.5296; 0.7325 0.2376 0.5276; 0.3434 0.9351 0.4907; 0.9239 0.5388 0.4750; 0.8275 0.9436 0.4709; 0.4319 0.4591 0.4514; 0.1483 0.2011 0.4286; 0.2673 0.7532 0.4065; 0.6444 0.1381 0.4023; 0.7696 0.7089 0.3987; 0.8982 0.3800 0.3539; 0.3558 0.4732 0.3462; 0.2973 0.0052 0.3427; 0.8056 0.9668 0.3319; 0.7445 0.6297 0.2914; 0.3117 0.2372 0.2737; 0.8279 0.2336 0.2708", "Hf": "0.4177 0.2367 0.7211; 0.4655 0.7317 0.7184; 0.9780 0.5048 0.6741; 0.9354 0.9767 0.6557; 0.4269 0.7558 0.6004; 0.5027 0.2382 0.5919; 0.9799 0.4793 0.5478; 0.0178 0.0087 0.5341; 0.5784 0.7068 0.4705; 0.5000 0.1824 0.4684; 0.0912 0.4874 0.4134; 0.9869 0.9708 0.4019; 0.5211 0.7431 0.3420; 0.5823 0.2313 0.3311; 0.0547 0.4673 0.2914; 0.0871 0.0098 0.2828", "N": "0.2000 0.7574 0.6646; 0.2427 0.7402 0.2702"}}, "notes_on_the_results": {"doubts": ["By formal charges, the crystal's polarisation and any moved ions leave over 11 μC/cm² on each face. So its energy and stress include those of the field and the changed polarisation throughout it, and aren't its faces' own.", "Any faces with which it leaves its phase are passed over, so its faces needn't be those that it has at other thicknesses.", "The bare film that its change counts from is only metastable, 0.36 J/m² over one that has left the phase, in r²SCAN+rVV10.", "No barrier towards the lower film was calculated, so this one may only rest on a shoulder on the way there."]}, "run_times": ["a crystal's r²SCAN+rVV10 relaxation in VASP, with steps from PET-MAD, 6 runs (12 atoms): 264 to 519 s each on 8 vCPUs (AMD EPYC).", "a search of the faces with the learned potential PET-MAD, 5 runs (48 to 50 atoms): 299 to 438 s each on 16 vCPUs (AMD EPYC, Intel Xeon).", "a film's r²SCAN+rVV10 relaxation in VASP, with steps from PET-MAD, 12 runs (48 to 50 atoms): 430 to 2,194 s each on 16 vCPUs (AMD EPYC, Intel Xeon).", "relaxations with the learned potential PET-MAD, 3 runs (48 to 50 atoms): 36 to 75 s each on 8 vCPUs (AMD EPYC).", "a film's single points in VASP, in r²SCAN+rVV10, r²SCAN, PBEsol and the LDA, with Bader's charges by critic2, 2 runs (48 to 50 atoms): 600 to 793 s each on 16 vCPUs (AMD EPYC, Intel Xeon).", "a film's one-shot HSE06 single point in VASP, after one in r²SCAN+rVV10, 2 runs (48 to 50 atoms): 608 to 625 s each on 16 vCPUs (AMD EPYC, Intel Xeon).", "a film's HSE06 single point in VASP, after one in r²SCAN+rVV10, 2 runs (48 to 50 atoms): 2,139 to 4,595 s each on 32 vCPUs (AMD EPYC, Intel Xeon).", "a crystal's single points in VASP, in r²SCAN+rVV10, r²SCAN, PBEsol and the LDA, with Bader's charges by critic2, 2 runs (12 atoms): 138 to 257 s each on 8 vCPUs (AMD EPYC, Intel Xeon).", "a crystal's one-shot HSE06 single point in VASP, after one in r²SCAN+rVV10, 3 runs (12 atoms): 124 to 135 s each on 8 vCPUs (AMD EPYC, Intel Xeon).", "a crystal's HSE06 single point in VASP, after one in r²SCAN+rVV10, 3 runs (12 atoms): 583 to 711 s each on 32 vCPUs (AMD EPYC).", "a crystal's r²SCAN+rVV10 relaxation in VASP, with steps from PET-MAD, 3 runs (12 to 24 atoms): 415 to 482 s each on 16 vCPUs (AMD EPYC).", "a crystal's single points in VASP, in r²SCAN+rVV10, r²SCAN, PBEsol and the LDA, with Bader's charges by critic2 (12 atoms): 176 s on 16 vCPUs (AMD EPYC).", "a molecule's r²SCAN+rVV10 relaxation in VASP, and its single points in the other functionals, 2 runs (3 to 4 atoms): 344 to 457 s each on 16 vCPUs (AMD EPYC, Intel Xeon)."]}